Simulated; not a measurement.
{"property": "core-level binding energies and their shifts (XPS)", "surface": "bare W(110)", "species": "SiH2(NEt2)2 (bis(diethylamino)silane), after a reaction on the surface. It is split into C8H21N2Si (bonded to the surface's W) and H (bonded to the surface's W). Within the adsorbate 1 C–H bond opened.", "structure_from": "r²SCAN+rVV10 in our DFT code relaxed it, after a search with a learned potential. That search was for the whole adsorbate and met this product on the way, so other products may lie lower, and the barrier to it wasn't calculated. In that functional it lies at -4.36 eV from the clean slab and the free adsorbate.", "series": ["Core levels of the products of the adsorption of the disubstituted silanes, SiH2X2, on bare W(110), changing the group X", "Core levels of the products of the adsorption of SiH2(NEt2)2 on the close-packed faces of bare metals, changing the metal", "Core levels of the products of the adsorption of SiH2(NEt2)2 on the metals, nitrides and oxides that meet in selective deposition, changing the surface"], "slab": "The slab was cut from the bulk crystal, with 4 atomic layers. The lowest 2 are held at the bulk's places. Its pattern was then repeated in a wider cell. Here its cell has 84 W, Si, 22 H, 8 C and 2 N in all, on 1.48 nm², which makes 0.67 of the added species per nm².", "definition": "A binding energy is the energy that takes one electron out of that atom's core shell, with the other electrons relaxed and the nuclei held, as in the main line of an X-ray photoelectron spectrum (XPS). It counts from the Fermi level. For a shift from a gas, the clean face's work function is added. A shift is this line less the other, so that a positive one is a higher binding energy. Its initial-state part is the change in the depth of the shell's Kohn–Sham level without a hole, and its final-state part is the rest, which is negative where the hole is better screened. Satellites, multiplets and vibrations are left out.", "method": "Plane-wave PAW DFT in VASP 6.6.1, in r²SCAN, RPBE and PBEsol, all on that one structure, with a cutoff of 450 eV, real-space projectors, Gaussian smearing of 0.15 eV, a shifted 3×3 mesh, and the Coulomb kernel cut off across the vacuum. The PAW files are W_sv_GW, Si_GW, H, C and N_GW. Each energy is the difference of two self-consistent total energies, with and without the hole (ΔSCF). The hole is spherical and has no spin, and the rest of the core is frozen. The runs have no spin. The electron goes to the Fermi level. Our own classical correction, for a charge and its mirror image with the calculated dipole, takes out the repulsion of the hole's periodic images. Charges are Bader's, from critic2, and count the hole's own. They're only a rough guide to a shift, since a hole makes its atom's basin swell, and the border between two atoms of one element moves easily. So a species' gain of Bader electrons overstates what the hole draws from the slab, most of all where its atom is bonded to the surface. A bond here is a distance within about 0.4 Å of the sum of two covalent radii. For H that is 0.3 Å, so a line's fragment may be named without an H that bridges to the surface.", "scale": "The calculation gives only differences, so each functional is made to match one measured line of each element, which no shift depends on: Si 2p3/2 at 107.1 eV in SiH4 gas (our estimate from the 107.3 eV that Ozaki et al., 2016 give for Si 2p, which we take for the doublet's centre); N 1s at 405.52 eV in NH3 gas (as given by Jana and Herbert, 2023); C 1s at 290.84 eV in CH4 gas (as given by Wang and Chong, 2025); W 4f7/2 at 31.4 eV from the Fermi level in tungsten (as given by the X-Ray Data Booklet).", "known_errors": "Our lab check was on faces of metals, clean and with atoms or small molecules. r²SCAN missed 19 measured shifts of the substrate's own top atoms by 0.07 eV on average, or 20% of their mean size (RPBE by 0.06 eV and PBEsol by 0.06 eV), and by 0.1 at most, and had the right sign in 15 of the 15 of 0.2 eV or more. It missed 34 binding energies by 0.20 eV on average, or 0.05% (RPBE by 0.26 eV and PBEsol by 0.27 eV), and by 0.7 at most. In a change of those from one species or surface to another it missed by 0.29 eV, or 23% of the changes' mean size. That met our own marks. It had no case like this one, with such a species on this sort of substrate, so these values' errors may be larger. On the molecules by which we chose the PAW files, r²SCAN's shifts differed on average from those of all-electron PySCF, whose whole core relaxes, by 0.18 eV for Si (7%; 6 molecules; 0.11 eV in the final-state part alone), 0.04 eV for N (1%; 8 molecules; 0.02 eV in the final-state part alone), 0.05 eV for C (1%; 10 molecules; 0.03 eV in the final-state part alone) and 0.07 eV for W (1%; 4 molecules; 0.03 eV in the final-state part alone). In tests on Al, Cu or Ru, a line moved by 0.02 eV on average and 0.07 at most with the holes twice as far apart, at the same coverage (6 holes, in PBEsol); by 0.01 eV on average and 0.02 at most with a finer k-mesh (6 holes, in PBEsol); by 0.04 eV on average and 0.14 at most with a cutoff of 600 eV and exact projectors (6 holes, in r²SCAN). At the top of a tall species the holes' distance moved one by 0.11 eV. No thicker slab of a metal was tested. No shift of a surface species from a free molecule was checked against measurements, and such a one also has the error of the face's vacuum level. The lines are for this coverage, and include the field of the species in the other cells. In three PBEsol tests outside metals, a quarter of the coverage moved a line by 0.14 to 0.37 eV, or 14 to 27% of the species' change to the vacuum level. A line also depends on its structure: bonds 0.02 Å shorter moved one molecule's Hf 4f by 0.22 eV.", "substrate": {"about": "Its own lines are of a hole in a supercell of 64 atoms of the bulk crystal, at the slab's calculated lattice. The scales' crystals have lattices of their own, so even a pure metal's line can differ a little from the one that sets its scale.", "binding_energy_eV": {"W 4f7/2": {"r²SCAN": 31.39, "RPBE": 31.39, "PBEsol": 31.39}}, "clean_face's_work_function_eV": {"r²SCAN": 4.92, "RPBE": 4.68, "PBEsol": 4.92}, "work_function_with_the_species_in_r²SCAN_eV": 3.69}, "lines": [{"line": "Si 2p3/2", "atom": "Si1", "which_is": "Si in C8H21N2Si, bonded to 2 H and 2 N, and to 2 W of the surface", "atoms_like_it_with_itself": 1, "bond_lengths_ang": {"H": [1.7, 1.71], "N": [1.72, 1.85], "surface W": [2.52, 2.52]}, "height_over_the_clean_face's_outermost_heavy_atom_ang": 2.1, "binding_energy_eV": {"r²SCAN": 100.69, "RPBE": 100.68, "PBEsol": 100.66}, "shifts": [{"from": "free SiH2(NEt2)2's Si bonded to 2 H and 2 N", "eV": {"r²SCAN": -0.52, "RPBE": -0.66, "PBEsol": -0.49}, "initial-state_part_in_r²SCAN_eV": 2.22, "final-state_part_in_r²SCAN_eV": -2.74}], "in_r²SCAN": {"bader_charge_without_and_with_the_hole_e": [2.06, 1.3], "species'_gain_of_bader_electrons_with_the_hole": 0.94, "correction_for_the_hole's_images_already_included_eV": -0.01}}, {"line": "N 1s", "atom": "N2", "which_is": "N in C8H21N2Si, bonded to 2 C and Si, and to W of the surface", "atoms_like_it_with_itself": 1, "bond_lengths_ang": {"C": [1.45, 1.49], "Si": [1.85], "surface W": [2.21]}, "height_over_the_clean_face's_outermost_heavy_atom_ang": 2.3, "binding_energy_eV": {"r²SCAN": 399.0, "RPBE": 399.03, "PBEsol": 399.17}, "shifts": [{"from": "free SiH2(NEt2)2's N bonded to 2 C and Si", "eV": {"r²SCAN": 0.38, "RPBE": 0.23, "PBEsol": 0.38}, "initial-state_part_in_r²SCAN_eV": 3.0, "final-state_part_in_r²SCAN_eV": -2.62}], "in_r²SCAN": {"bader_charge_without_and_with_the_hole_e": [-1.48, -1.33], "species'_gain_of_bader_electrons_with_the_hole": 0.72, "correction_for_the_hole's_images_already_included_eV": 0.0}}, {"line": "C 1s", "atom": "C3", "which_is": "C in C8H21N2Si, bonded to H, N and C, and to 2 W of the surface", "atoms_like_it_with_itself": 1, "bond_lengths_ang": {"H": [1.1], "N": [1.45], "C": [1.53], "surface W": [2.35, 2.48]}, "height_over_the_clean_face's_outermost_heavy_atom_ang": 2.0, "binding_energy_eV": {"r²SCAN": 285.49, "RPBE": 285.5, "PBEsol": 285.6}, "shifts": [{"from": "free SiH2(NEt2)2's C bonded to 2 H, N and C", "eV": {"r²SCAN": -0.75, "RPBE": -0.9, "PBEsol": -0.67}, "initial-state_part_in_r²SCAN_eV": 2.58, "final-state_part_in_r²SCAN_eV": -3.33}], "in_r²SCAN": {"bader_charge_without_and_with_the_hole_e": [0.01, -0.81], "species'_gain_of_bader_electrons_with_the_hole": 0.71, "correction_for_the_hole's_images_already_included_eV": 0.0}}, {"line": "C 1s", "atom": "C4", "which_is": "C in C8H21N2Si, bonded to 3 H and C, and to W of the surface", "atoms_like_it_with_itself": 1, "bond_lengths_ang": {"H": [1.09, 1.09, 1.14], "C": [1.53], "surface W": [2.58]}, "height_over_the_clean_face's_outermost_heavy_atom_ang": 2.6, "binding_energy_eV": {"r²SCAN": 285.12, "RPBE": 285.12, "PBEsol": 285.11}, "shifts": [{"from": "free SiH2(NEt2)2's C bonded to 3 H and C", "eV": {"r²SCAN": -0.16, "RPBE": -0.36, "PBEsol": -0.2}, "initial-state_part_in_r²SCAN_eV": 2.62, "final-state_part_in_r²SCAN_eV": -2.78}], "in_r²SCAN": {"bader_charge_without_and_with_the_hole_e": [-0.09, -1.12], "species'_gain_of_bader_electrons_with_the_hole": 0.61, "correction_for_the_hole's_images_already_included_eV": -0.01}}, {"line": "N 1s", "atom": "N5", "which_is": "N in C8H21N2Si, bonded to 2 C and Si", "atoms_like_it_with_itself": 1, "bond_lengths_ang": {"C": [1.46, 1.47], "Si": [1.72]}, "height_over_the_clean_face's_outermost_heavy_atom_ang": 3.6, "binding_energy_eV": {"r²SCAN": 398.37, "RPBE": 398.39, "PBEsol": 398.49}, "shifts": [{"from": "free SiH2(NEt2)2's N bonded to 2 C and Si", "eV": {"r²SCAN": -0.25, "RPBE": -0.42, "PBEsol": -0.3}, "initial-state_part_in_r²SCAN_eV": 1.54, "final-state_part_in_r²SCAN_eV": -1.79}], "in_r²SCAN": {"bader_charge_without_and_with_the_hole_e": [-1.55, -1.34], "species'_gain_of_bader_electrons_with_the_hole": 0.6, "correction_for_the_hole's_images_already_included_eV": -0.06}}, {"line": "C 1s", "atom": "C6", "which_is": "C in C8H21N2Si, bonded to 2 H, N and C", "atoms_like_it_with_itself": 2, "bond_lengths_ang": {"H": [1.09, 1.1], "N": [1.46], "C": [1.52]}, "height_over_the_clean_face's_outermost_heavy_atom_ang": 4.3, "doubt": "With a hole in every cell the work function is under 2 eV, so the species probably draws too many electrons. In one such test, putting the holes twice as far apart cut those by 30%, and the line by 0.11 eV. The hole draws much of an electron from the slab, although it lies over 4 Å above the surface. That state may be weak in a spectrum, whose main line would then lie higher.", "binding_energy_eV": {"r²SCAN": 285.99, "RPBE": 286.01, "PBEsol": 285.97}, "shifts": [{"from": "free SiH2(NEt2)2's C bonded to 2 H, N and C", "eV": {"r²SCAN": -0.26, "RPBE": -0.39, "PBEsol": -0.3}, "initial-state_part_in_r²SCAN_eV": 1.28, "final-state_part_in_r²SCAN_eV": -1.54}], "in_r²SCAN": {"bader_charge_without_and_with_the_hole_e": [0.41, -0.73], "species'_gain_of_bader_electrons_with_the_hole": 0.51, "correction_for_the_hole's_images_already_included_eV": -0.14}}, {"line": "C 1s", "atom": "C7", "which_is": "C in C8H21N2Si, bonded to 2 H, N and C", "atoms_like_it_with_itself": 1, "bond_lengths_ang": {"H": [1.1, 1.1], "N": [1.49], "C": [1.51]}, "height_over_the_clean_face's_outermost_heavy_atom_ang": 3.3, "binding_energy_eV": {"r²SCAN": 285.91, "RPBE": 285.89, "PBEsol": 285.88}, "shifts": [{"from": "free SiH2(NEt2)2's C bonded to 2 H, N and C", "eV": {"r²SCAN": -0.34, "RPBE": -0.51, "PBEsol": -0.39}, "initial-state_part_in_r²SCAN_eV": 1.77, "final-state_part_in_r²SCAN_eV": -2.11}], "in_r²SCAN": {"bader_charge_without_and_with_the_hole_e": [0.29, -0.79], "species'_gain_of_bader_electrons_with_the_hole": 0.59, "correction_for_the_hole's_images_already_included_eV": -0.03}}, {"line": "C 1s", "atom": "C8", "which_is": "C in C8H21N2Si, bonded to 3 H and C", "atoms_like_it_with_itself": 3, "bond_lengths_ang": {"H": [1.09, 1.09, 1.09], "C": [1.52]}, "height_over_the_clean_face's_outermost_heavy_atom_ang": 5.5, "doubt": "With a hole in every cell the work function is under 2 eV, so the species probably draws too many electrons. In one such test, putting the holes twice as far apart cut those by 30%, and the line by 0.11 eV. The hole draws much of an electron from the slab, although it lies over 4 Å above the surface. That state may be weak in a spectrum, whose main line would then lie higher.", "binding_energy_eV": {"r²SCAN": 285.59, "RPBE": 285.6, "PBEsol": 285.55}, "shifts": [{"from": "free SiH2(NEt2)2's C bonded to 3 H and C", "eV": {"r²SCAN": 0.31, "RPBE": 0.13, "PBEsol": 0.24}, "initial-state_part_in_r²SCAN_eV": 1.39, "final-state_part_in_r²SCAN_eV": -1.08}], "in_r²SCAN": {"bader_charge_without_and_with_the_hole_e": [0.01, -1.1], "species'_gain_of_bader_electrons_with_the_hole": 0.57, "range_of_the_like_atoms'_initial-state_shifts_from_this_one_eV": [-0.28, 0.25], "correction_for_the_hole's_images_already_included_eV": -0.19}}, {"line": "W 4f7/2", "atom": "W9", "which_is": "surface W bonded to H and 10 W, and to 2 C of the species", "atoms_like_it_with_itself": 1, "bond_lengths_ang": {"H": [2.06], "W": "2.71 to 3.19", "species C": [2.48, 2.58]}, "height_over_the_clean_face's_outermost_heavy_atom_ang": 0.1, "binding_energy_eV": {"r²SCAN": 31.45, "RPBE": 31.44, "PBEsol": 31.44}, "shifts": [{"from": "the substrate's own line", "eV": {"r²SCAN": 0.06, "RPBE": 0.05, "PBEsol": 0.05}, "initial-state_part_in_r²SCAN_eV": 0.24, "final-state_part_in_r²SCAN_eV": -0.18}], "in_r²SCAN": {"bader_charge_without_and_with_the_hole_e": [0.21, -0.36], "correction_for_the_hole's_images_already_included_eV": 0.0}}, {"line": "W 4f7/2", "atom": "W10", "which_is": "surface W bonded to H and 10 W", "atoms_like_it_with_itself": 3, "bond_lengths_ang": {"H": [2.03], "W": "2.69 to 3.14"}, "height_over_the_clean_face's_outermost_heavy_atom_ang": 0.0, "binding_energy_eV": {"r²SCAN": 31.22, "RPBE": 31.21, "PBEsol": 31.22}, "shifts": [{"from": "the substrate's own line", "eV": {"r²SCAN": -0.17, "RPBE": -0.18, "PBEsol": -0.18}, "initial-state_part_in_r²SCAN_eV": 0.02, "final-state_part_in_r²SCAN_eV": -0.19}], "in_r²SCAN": {"bader_charge_without_and_with_the_hole_e": [0.07, -0.51], "range_of_the_like_atoms'_initial-state_shifts_from_this_one_eV": [-0.05, 0.09], "correction_for_the_hole's_images_already_included_eV": 0.0}}, {"line": "W 4f7/2", "atom": "W11", "which_is": "surface W bonded to 10 W, and to N and C of the species", "atoms_like_it_with_itself": 1, "bond_lengths_ang": {"W": "2.74 to 3.19", "species N": [2.21], "species C": [2.35]}, "height_over_the_clean_face's_outermost_heavy_atom_ang": 0.1, "binding_energy_eV": {"r²SCAN": 31.42, "RPBE": 31.42, "PBEsol": 31.41}, "shifts": [{"from": "the substrate's own line", "eV": {"r²SCAN": 0.03, "RPBE": 0.03, "PBEsol": 0.02}, "initial-state_part_in_r²SCAN_eV": 0.15, "final-state_part_in_r²SCAN_eV": -0.12}], "in_r²SCAN": {"bader_charge_without_and_with_the_hole_e": [0.38, -0.22], "correction_for_the_hole's_images_already_included_eV": 0.0}}, {"line": "W 4f7/2", "atom": "W12", "which_is": "surface W bonded to H and 10 W, and to Si of the species", "atoms_like_it_with_itself": 2, "bond_lengths_ang": {"H": [1.84], "W": "2.71 to 3.20", "species Si": [2.52]}, "height_over_the_clean_face's_outermost_heavy_atom_ang": 0.0, "binding_energy_eV": {"r²SCAN": 31.1, "RPBE": 31.11, "PBEsol": 31.1}, "shifts": [{"from": "the substrate's own line", "eV": {"r²SCAN": -0.3, "RPBE": -0.28, "PBEsol": -0.29}, "initial-state_part_in_r²SCAN_eV": -0.22, "final-state_part_in_r²SCAN_eV": -0.08}], "in_r²SCAN": {"bader_charge_without_and_with_the_hole_e": [0.17, -0.47], "correction_for_the_hole's_images_already_included_eV": 0.0}}], "agreement_of_the_functionals": {"shifts_whose_sign_they_agree_on": 10, "shifts_whose_sign_they_disagree_on": 0, "other_shifts_within_0.1_eV_of_zero_in_one_or_more": 2, "their_mean_span": "0.12 eV, or 41% of the shifts' mean size"}, "clean_face's_top_atoms'_binding_energies_in_r²SCAN_eV": ["W bonded to 10 W, 0.0 Å deep: 31.16", "W bonded to 14 W, 2.2 Å deep: 31.40"], "structure": {"about": "In Å, with z along the outward normal. The atoms with lines are numbered, and the rest of the species and the slab's nearest atoms follow.", "cell_ang": [[12.938, 0.0, 0.0], [-5.986, 11.47, 0.0], [0.0, 0.0, 23.0]], "atoms": ["Si1 0.00 0.00 0.00", "N2 0.96 -1.58 0.19", "C3 0.33 -2.85 -0.11", "C4 -1.01 -3.14 0.55", "N5 -0.35 0.69 1.54", "C6 -1.65 0.56 2.19", "C7 1.99 -1.51 1.27", "C8 -1.61 -0.26 3.47", "W9 -1.27 -2.91 -2.00", "W10 1.61 -7.26 -2.05", "W11 1.24 -1.78 -1.99", "W12 1.08 1.00 -2.05", "H -1.57 -0.63 -0.27", "H 1.38 0.95 -0.24", "C 0.56 1.64 2.17", "C 0.24 3.09 1.87", "H -1.26 -1.28 3.28", "H -0.96 0.18 4.22", "H -2.61 -0.33 3.91", "H -2.35 0.11 1.48", "H -2.05 1.56 2.40", "H 0.55 1.47 3.26", "H 1.59 1.43 1.85", "H -0.78 3.36 2.16", "H 0.33 3.28 0.79", "H 0.93 3.76 2.39", "C 2.83 -2.75 1.49", "H -1.96 -3.08 -0.07", "H -1.21 -2.41 1.34", "H -1.03 -4.16 0.96", "H 1.02 -3.66 0.16", "H 2.64 -0.67 1.00", "H 1.47 -1.24 2.19", "H 2.25 -3.58 1.89", "H 3.32 -3.09 0.57", "H 3.61 -2.51 2.21", "W -1.48 -0.13 -2.03", "H 0.62 -5.86 -0.96", "W 1.45 -4.53 -2.04", "W 2.98 -8.06 -4.24", "W 0.27 -6.43 -4.24", "W 2.40 0.12 -4.25", "W 0.09 -3.68 -4.23", "W 3.58 2.04 -2.07", "W 0.84 3.71 -2.08", "W -0.33 1.77 -4.25", "W 1.80 -9.98 -2.09", "W -0.11 -0.96 -4.23", "W -2.62 -2.05 -4.23", "W -3.79 -3.98 -2.10", "W -0.89 -8.37 -2.06", "W 2.59 -2.61 -4.25", "W 3.95 -3.42 -2.09", "W 3.77 -0.69 -2.11", "W 4.14 -6.13 -2.08", "W -1.09 -5.67 -2.09", "W 2.20 2.86 -4.24", "W -3.99 -1.25 -2.08", "W 0.47 -9.16 -4.24", "W 4.31 -8.85 -2.09"]}, "run_times": ["the ground state of a slab in VASP, in PBEsol and then RPBE and then r²SCAN (117 atoms): 17,422 s on 16 vCPUs (AMD EPYC).", "a core hole of a slab in VASP, in PBEsol and then RPBE and then r²SCAN, 11 runs (117 atoms): 9,202 to 23,789 s each on 16 vCPUs (AMD EPYC, Intel Xeon).", "a ground state or a core hole in VASP, with no result as it passed its time limit: 25,204 s on 16 vCPUs (AMD EPYC).", "a core hole of a slab in VASP, in PBEsol and then RPBE and then r²SCAN (117 atoms): 7,257 s on 32 vCPUs (AMD EPYC)."]}